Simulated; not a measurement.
{"formula": "ZnPtF6", "space_group": "R-3", "property": "electronic permittivity and Born charges", "method": {"name": "HSE06 perturbation theory, with the ions held, on the structure from r²SCAN", "program": "dft", "known_error": "In our tests of HSE06 on 19 crystals without moments, the electronic permittivity was typically 2% from the measured one, and at worst 35% too low."}, "notes": ["The indices and the reflectance, at normal incidence, hold well below the gap and above the vibrations, and the polarisability is by Clausius and Mossotti's relation. A single permittivity is a mean over directions, and the single index and the reflectance follow from the mean electronic permittivity. The principal indices are listed lowest first, and the birefringence is their spread.", "Tensors have x along a and y in the plane of a and b, and a Born tensor is that of the atom at its site's listed position, with a row for each direction of the field.", "The structure's stability wasn't tested in HSE06.", "The values leave out spin–orbit coupling.", "The remaining notes are on the crystal's structure and ground state.", "In our tests on compounds of Rh, Ir, Pd, Pt or Au with oxygen or a halogen, the gap in r²SCAN was typically 30 to 50% narrower than HSE06's, which may itself be too wide.", "With spin–orbit coupling a gap in r²SCAN is usually too narrow, so it needn't be nearer the real one than the gap without."], "structure": {"cell": {"a": 4.97, "c": 13.79}, "sites": [["Zn", "3a", 0, 0, 0], ["Pt", "3b", 0, 0, 0.5], ["F", "18f", 0.0084, 0.3555, 0.2489]], "relaxed_in": "r²SCAN", "starting_structure": "a measured one from the Crystallography Open Database"}, "values": {"electronic_permittivity": 2.75, "refractive_index": 1.66, "principal_refractive_indices": [1.649, 1.649, 1.679], "birefringence": 0.03, "reflectance_below_the_gap": 0.061, "electronic_polarisability_Å3_per_formula_unit": 8.66, "electronic_permittivity_tensor": [[2.72, 0, 0], [0, 2.72, 0], [0, 0, 2.82]], "born_charges_e": [{"site": "Zn", "mean": 2.71, "tensor": [[2.59, -0.5, 0], [0.5, 2.59, 0], [0, 0, 2.95]]}, {"site": "Pt", "mean": 3.3, "tensor": [[3.29, 0.32, 0], [-0.32, 3.29, 0], [0, 0, 3.33]]}, {"site": "F", "mean": -1.0, "tensor": [[-1.01, -0.43, 0.59], [-0.49, -0.95, 0.54], [0.58, 0.52, -1.05]]}]}, "ground_state": {"method": "r²SCAN", "program": "dft", "energy_above_hull_meV_per_atom": 0, "magnetic_order": "none"}, "run_times": {"this_property": ["HSE06 single point (8 atoms, 50 k-points): 8 s on 16 vCPUs (AMD EPYC).", "HSE06 DFPT permittivity and Born charges with their ground state (8 atoms, 50 k-points, 72-point k-mesh for the field's response in a reduced basis, 3×3×3 k-mesh for the exact exchange in that response): 6.1 min on 32 vCPUs (AMD EPYC).", "Together these used 3.3 vCPU-hours."]}}